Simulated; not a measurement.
{"formula": "Cu2MnO4", "space_group": "I4_1/amd", "property": "magnetic ground state among collinear orders", "method": {"name": "r²SCAN+U (U = 1.7 eV on Mn)", "program": "dft", "known_error": "On oxides and halides with a U in our tests, it told rightly whether a magnet has a net moment or is an antiferromagnet in 158 of 184, missed measured ordered moments by 0.3 μB on average, and gave an order to 10 of 11 that really have none. Its competing phases and elements may have used any of our builds. Put on one zero, their energies agreed within 0.13 meV per atom in nine of ten, but about one magnetic run in fifty ended in another state."}, "notes": ["The moments are spins alone, and a site's is that within a sphere whose radius is about 0.4 of its atom's shortest bond.", "r²SCAN binds monovalent Cu in oxides too weakly against divalent Cu and the metal, by about 0.1 eV for each Cu atom in our test against measurement. So it makes Cu₂O unstable against CuO and Cu, though the real one is stable.", "In our tests on oxides of divalent Mn or Ni, the gap in r²SCAN with a U was mostly too narrow, by up to 1.8 eV."], "caution": "Some of these results are doubtful; see the notes after them.", "structure": {"origin_choice": 2, "cell": {"a": 5.472, "c": 10.661}, "sites": [["Cu", "8c", 0, 0, 0], ["Mn", "4b", 0, 0.25, 0.375], ["O", "16h", 0, 0.0251, 0.7459]], "relaxed_in": "r²SCAN+U (U = 1.7 eV on Mn)", "starting_structure": "a calculated one from the Alexandria database"}, "values": {"magnetic_order": "antiferromagnetic", "kind_of_order_is_decided_in_this_method": true, "net_moment_μB_per_formula_unit": 0.0, "site_moments_μB": {"Mn": [3.79, -3.79], "O": [0.07, -0.07]}, "list_of_orders": [{"order": "the ground state's order (spins opposed in all of the Mn–Mn pairs at 3.83 Å and none at 5.45 Å)", "energy_meV_per_magnetic_atom": -52}, {"order": "spins opposed in half of the Mn–Mn pairs at 3.83 Å and all at 5.45 Å", "energy_meV_per_magnetic_atom": -29}, {"order": "spins opposed in 3/4 of the Mn–Mn pairs at 3.83 Å and half at 5.45 Å", "energy_meV_per_magnetic_atom": -28}, {"order": "spins opposed in half of the Mn–Mn pairs at 3.83 Å and none at 5.45 Å", "energy_meV_per_magnetic_atom": -26}, {"order": "parallel spins", "energy_meV_per_magnetic_atom": 0}]}, "ground_state": {"method": "r²SCAN+U", "program": "dft", "energy_above_hull_meV_per_atom": 165}, "notes_on_the_results": {"notes": ["By their coarse meshes of k-points, the list's energies can be several meV off.", "In a separate calculation of its elastic constants at 0 K, a strain lowered the structure's energy, so it came out mechanically unstable. These values are for it undistorted.", "Spins are opposed in all of the Mn–Mn pairs at 3.82 Å and in none at 5.47 Å. The spins form alternating (001) layers, 2.7 Å apart.", "This is the lowest state found from six collinear starts. The list's distances and energies, per Mn, are from rougher runs with fewer k-points, on the structure relaxed from parallel spins. With the two compared states relaxed and with the full k-points, this state lies 58 meV per Mn below parallel spins. The list leaves out further states, from −26 up.", "The electrons with a U may settle in several states, and this is the lowest that a search found in this cell."]}}